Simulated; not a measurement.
{"property": "binding energies and charge levels of a defect pair", "host": "germanium", "formula": "Ge", "space_group": "Fd-3m", "defect": "N on a site of Ge next to a vacancy of Ge", "symbol": "N_Ge–v_Ge", "method": "The defects' values and the gaps are calculated by DFT, and not measured. The main ones are the hybrid HSE06's, with r²SCAN's beside them where those were obtained. The program is the DFT code, a plane-wave PAW code, at 420 eV, with one mean-value k-point in each supercell. In every functional the cell is held at r²SCAN's lattice, and the host's sites and the distances between them are r²SCAN's. At each charge r²SCAN relaxed many starts in the small cell (sites, bonds made or broken, spins and random moves), and the best of those in the main cell. HSE06 then relaxed the best few at the charges that might be stable, with further starts where a carrier might settle on one atom. In the main cell the lowest states' energies add r²SCAN's change from that k-point to a 2×2×2 mesh. Charged cells have Kumagai and Oba's correction (Phys. Rev. B 89, 195205), by our own code, with the static permittivity. Band edges are the perfect crystal's in the same functional, a hybrid's from a coarse mesh plus r²SCAN's change to a fine one, and they aren't shifted to the measured gap. As a check of the size, r²SCAN's lowest structures were relaxed again in the large cell. There is no spin–orbit coupling, dispersion term or vibrational energy. Each run's spin is collinear and fixed. Open shells with no net spin were tried only on dangling bonds in a covalent crystal, or where some moments had turned over by themselves. Holes on separate anions were mostly tried only with parallel spins, so their net spin is undecided.", "known_error": "Against 60 measured levels of pairs, most of them in Si and none a deep one in an oxide, this method's HSE06 missed by 0.09 eV on average and by at most 0.42, so close levels or spins may be in the wrong order, and 14 of the 60 came out metastable or at or beyond a band's edge. Against 18 measured binding energies HSE06 missed by 0.21 eV on average and by at most 0.74, nearly always binding too strongly. Other functionals' values weren't checked against measurements. Levels in wide-gap oxides and nitrides are probably less sure, since they move with the share of exact exchange. The large cell moved about 95% of r²SCAN's levels and bindings by 0.09 eV or less, though it tends to move a layered host's further. Searching 61 defects again, with three times the random moves, found a lower state in HSE06 for 5 of them, by 0.2 to 0.5 eV, and at 7 of 183 stable charges.", "definitions": "The two parts are nearest neighbours of their kinds of site, and an interstitial lies beside its partner or on an atom beside it. A binding energy is the separate parts' energy less the pair's, so it's positive where they attract. At a fixed charge the parts share it in the cheapest way that their counted states allow, which may leave a hole (h⁺) or an electron (e⁻) to the crystal. At a given Fermi level each has its own stable charge, and electrons come and go at that level. A neutral defect is the lowest of its neutral state and its charged ones with their carriers given to the crystal, at the band's edge or self-trapped. Each charge has the lowest sites, shape and spin that were found for it, so a level may join states on unlike sites. Levels are thermodynamic. Stable charges, structures and unlabelled values are HSE06's. A level at or just beyond an edge is of a localised state, and may lie inside the real gap, above all where HSE06's is too narrow. Another functional's values are for the same charges, from its own valence band, and may lie outside its own gap. They're left out where no such state was obtained in it, or its lowest isn't counted. A state isn't counted if a carrier has over 30% of its weight spread on the far half of the atoms, so shallow, hydrogen-like levels are missing, and such a donor or acceptor shows as charged across the gap. Nor is one in which the host breaks down at an extreme charge, by joining its anions with more holes than the parts bring or by further atoms leaving their sites, though most that have a milder charge's shape do count, as do most pairs with v_O at +2. Such states weren't searched in full. A state's energy is its cell's less the perfect cell's, with its electrons exchanged at the valence band's top and no reservoir for its atoms. Its nearest atoms are in Å from its middle. An atom's moment is the spin in its share of the cell, which can be a neighbour's dangling bond's. A small v is a vacancy.", "notes_with_values_in_HSE06_unless_they_name_another_method": ["Some of these results are doubtful; see the notes after them."], "band_gap_eV": {"HSE06": 0.75, "r2SCAN": 0.35}, "binding_energies": {"at_fixed_charge": [{"reaction": "N_Ge(+1) + v_Ge(-1) → N_Ge–v_Ge(0)", "binding_eV": {"HSE06": 1.71, "r2SCAN": 1.59, "r2SCAN_in_the_large_cell": 1.6}}, {"reaction": "N_Ge(0) + v_Ge(-1) → N_Ge–v_Ge(-1)", "binding_eV": {"HSE06": 1.86, "r2SCAN": 1.61, "r2SCAN_in_the_large_cell": 1.7}}, {"reaction": "N_Ge(0) + v_Ge(-2) → N_Ge–v_Ge(-2)", "binding_eV": {"HSE06": 1.77, "r2SCAN": 1.59, "r2SCAN_in_the_large_cell": 1.66}}, {"reaction": "N_Ge(-1) + v_Ge(-2) → N_Ge–v_Ge(-3)", "binding_eV": {"HSE06": 1.53, "r2SCAN": 1.36, "r2SCAN_in_the_large_cell": 1.46}}], "by_fermi_level_in_HSE06": [{"fermi_level": "the valence band's top", "reaction": "N_Ge(+1) + v_Ge(0) + e⁻ → N_Ge–v_Ge(0)", "binding_eV": {"HSE06": 1.54}}, {"fermi_level": "mid-gap", "reaction": "N_Ge(0) + v_Ge(-2) → N_Ge–v_Ge(-1) + e⁻", "binding_eV": {"HSE06": 1.82}}, {"fermi_level": "the conduction band's bottom", "reaction": "N_Ge(-1) + v_Ge(-4) → N_Ge–v_Ge(-3) + 2 e⁻", "binding_eV": {"HSE06": 1.33}}], "between_neutral_defects_in_HSE06": {"binding_eV": {"HSE06": 1.85}, "with_their_carriers_in_the_crystal": []}}, "stable_charges_in_HSE06": [0, -1, -2, -3], "charge_transition_levels": [{"transition": "(0/-1)", "above_valence_band_eV": {"HSE06": 0.16, "r2SCAN": 0.05, "r2SCAN_in_the_large_cell": 0.03}, "below_conduction_band_in_HSE06_eV": 0.59}, {"transition": "(-1/-2)", "above_valence_band_eV": {"HSE06": 0.42, "r2SCAN": 0.26, "r2SCAN_in_the_large_cell": 0.28}, "below_conduction_band_in_HSE06_eV": 0.33}, {"transition": "(-2/-3)", "above_valence_band_eV": {"HSE06": 0.62, "r2SCAN": 0.47, "r2SCAN_in_the_large_cell": 0.42}, "below_conduction_band_in_HSE06_eV": 0.13}], "parts_alone": {"N_Ge": {"stable_charges_in_HSE06": [1, 0, -1], "charge_transition_levels": [{"transition": "(+1/0)", "above_valence_band_eV": {"HSE06": 0.31, "r2SCAN": 0.06, "r2SCAN_in_the_large_cell": 0.13}, "below_conduction_band_in_HSE06_eV": 0.44}, {"transition": "(0/-1)", "above_valence_band_eV": {"HSE06": 0.38, "r2SCAN": 0.24, "r2SCAN_in_the_large_cell": 0.22}, "below_conduction_band_in_HSE06_eV": 0.37}]}, "v_Ge": {"stable_charges_in_HSE06": [0, -1, -2, -3, -4], "charge_transition_levels": [{"transition": "(0/-1)", "above_valence_band_eV": {"HSE06": 0.17, "r2SCAN": 0.11, "r2SCAN_in_the_large_cell": 0.1}, "below_conduction_band_in_HSE06_eV": 0.58}, {"transition": "(-1/-2)", "above_valence_band_eV": {"HSE06": 0.33, "r2SCAN": 0.24, "r2SCAN_in_the_large_cell": 0.24}, "below_conduction_band_in_HSE06_eV": 0.42}, {"transition": "(-2/-3)", "above_valence_band_eV": {"HSE06": 0.58, "r2SCAN": 0.46, "r2SCAN_in_the_large_cell": 0.39}, "below_conduction_band_in_HSE06_eV": 0.17}, {"transition": "(-3/-4)", "above_valence_band_eV": {"HSE06": 0.71, "r2SCAN": 0.59, "r2SCAN_in_the_large_cell": 0.55}, "below_conduction_band_in_HSE06_eV": 0.04}], "levels_at_or_just_beyond_an_edge_in_HSE06": [{"transition": "(+1/0)", "above_valence_band_eV": {"HSE06": -0.02, "r2SCAN": -0.18, "r2SCAN_in_the_large_cell": -0.07}, "below_conduction_band_in_HSE06_eV": 0.77}]}}, "states": [{"method": "HSE06, with r²SCAN's change to the finer mesh in its energy", "charge": 1, "stable_for_fermi_levels_eV": null, "net_spin_μB": 0, "structure": "One N lies 0.54 Å from a 4-fold site of Ge, with 3 Ge at 1.94 Å. A 4-fold site of Ge is empty, 3.00 Å from the N.", "energy_eV": {"HSE06": 8212.211}, "of_which_Kumagai_Oba_correction_eV": -0.066}, {"method": "HSE06, with r²SCAN's change to the finer mesh in its energy", "charge": 0, "stable_for_fermi_levels_eV": [0.0, 0.16], "net_spin_μB": 1, "structure": "One N lies 0.55 Å from a 4-fold site of Ge, with 3 Ge at 1.94 Å. A 4-fold site of Ge is empty, 3.01 Å from the N. Its largest moments, in μB, are 0.36 on Ge.", "energy_eV": {"HSE06": 8212.169}, "of_which_Kumagai_Oba_correction_eV": 0, "nearest_atoms": ["N 0.87 0.87 -0.87", "Ge -0.52 1.83 -1.82", "Ge 1.82 1.83 0.52", "Ge 1.82 -0.53 -1.82", "Ge 0.20 -2.23 2.03", "Ge -2.03 -2.24 -0.20", "Ge -2.21 0.37 2.20"]}, {"method": "HSE06, with r²SCAN's change to the finer mesh in its energy", "charge": -1, "stable_for_fermi_levels_eV": [0.16, 0.42], "net_spin_μB": 0, "structure": "One N lies 0.54 Å from a 4-fold site of Ge, with 3 Ge at 1.94 to 1.95 Å. A 4-fold site of Ge is empty, 2.99 Å from the N.", "energy_eV": {"HSE06": 8212.326}, "of_which_Kumagai_Oba_correction_eV": 0.173, "nearest_atoms": ["N -0.86 0.87 0.86", "Ge -1.81 1.84 -0.52", "Ge 0.52 1.84 1.82", "Ge -1.82 -0.53 1.82", "Ge -0.16 -2.25 -1.96", "Ge 1.95 -2.26 0.16", "Ge 2.06 0.27 -2.07"], "next_state_found": {"method": "HSE06, with r²SCAN's change to the finer mesh in its energy", "higher_by_eV": {"HSE06": 0.03}, "net_spin_μB": 2, "structure": "One N lies 0.53 Å from a 4-fold site of Ge, with 3 Ge at 1.94 to 1.95 Å. A 4-fold site of Ge is empty, 2.99 Å from the N. Its largest moments, in μB, are 0.29 on Ge, 0.29 on Ge and 0.21 on Ge."}}, {"method": "HSE06, with r²SCAN's change to the finer mesh in its energy", "charge": -2, "stable_for_fermi_levels_eV": [0.42, 0.62], "net_spin_μB": 1, "structure": "One N lies 0.53 Å from a 4-fold site of Ge, with 3 Ge at 1.94 to 1.95 Å. A 4-fold site of Ge is empty, 2.99 Å from the N. Its largest moments, in μB, are 0.18 on Ge and 0.17 on Ge.", "energy_eV": {"HSE06": 8212.745}, "of_which_Kumagai_Oba_correction_eV": 0.46, "nearest_atoms": ["N 0.86 -0.87 -0.86", "Ge -0.53 -1.83 -1.81", "Ge 1.81 -1.83 0.53", "Ge 1.81 0.54 -1.82", "Ge -2.03 -0.23 2.04", "Ge -2.02 2.13 -0.22", "Ge 0.22 2.13 2.03"]}, {"method": "HSE06, with r²SCAN's change to the finer mesh in its energy", "charge": -3, "stable_for_fermi_levels_eV": [0.62, 0.75], "net_spin_μB": 0, "structure": "One N lies 0.53 Å from a 4-fold site of Ge, with 3 Ge at 1.94 to 1.95 Å. A 4-fold site of Ge is empty, 2.99 Å from the N.", "energy_eV": {"HSE06": 8213.363}, "of_which_Kumagai_Oba_correction_eV": 0.862, "nearest_atoms": ["N -0.86 -0.86 -0.87", "Ge 2.01 2.01 -0.18", "Ge -1.81 0.55 -1.81", "Ge 0.55 -1.81 -1.81", "Ge -1.81 -1.81 0.55", "Ge 2.06 -0.22 2.01", "Ge -0.22 2.06 2.01"]}], "search": {"charges_tried": [-5, -4, -3, -2, -1, 0, 1, 2, 3], "r2SCAN_relaxations_in_the_small_cell": 443, "r2SCAN_relaxations_in_the_main_cell": 79, "HSE06_relaxations": 6}, "host_crystal": {"lattice": "relaxed in r²SCAN", "primitive_cell_Å": ["0.0000 2.8377 -2.8377", "-2.8373 -2.8377 0.0000", "0.0000 2.8377 2.8377"], "atoms_Å": ["Ge -2.1280 0.7094 -2.1283", "Ge -0.7093 2.1283 2.1283"], "static_permittivity_in_r2SCAN_xx_yy_zz": [17.6, 17.6, 17.6], "supercells": {"small": {"atoms": 64, "nearest_image_Å": 11.3}, "main": {"atoms": 216, "nearest_image_Å": 17.0, "matrix": [[3, 6, 3], [3, 0, 3], [3, 0, -3]], "k_point": [0.23, -0.23, -0.25]}, "large": {"atoms": 440, "nearest_image_Å": 23.7}}}, "notes_on_the_results": {"notes_with_values_in_HSE06_unless_they_name_another_method": ["N_Ge–v_Ge(-1) has another spin within 0.1 eV, so its spin is undecided.", "v_Ge(0) has another spin within 0.1 eV, so its spin is undecided.", "v_Ge(-1) has another spin within 0.1 eV, so its spin is undecided.", "v_Ge(-2) has another spin within 0.1 eV, so its spin is undecided."]}, "run_times": ["search of many r²SCAN relaxations, four at a time, in the small cell, 14 runs (63 to 64 atoms): 1,214 to 2,724 s each on 16 vCPUs (AMD EPYC, Intel Xeon).", "r²SCAN relaxation, in the main cell: 79 s on 32 vCPUs (AMD EPYC).", "r²SCAN relaxation, in the main cell, 82 runs: 6 to 19 s each on one H100.", "HSE06 band edges, in the primitive cell (2 atoms): 10 s on 32 vCPUs (AMD EPYC).", "r²SCAN band edges, in the primitive cell, 2 runs (2 atoms): 6 to 20 s each on 32 vCPUs (AMD EPYC).", "HSE06 relaxation, in the main cell, 7 runs: 16 to 57 s each on one H100.", "r²SCAN single point, in the main cell on 2×2×2 k-points: 239 s on 32 vCPUs (AMD EPYC).", "r²SCAN single point, in the main cell on 2×2×2 k-points, 16 runs: 10 to 22 s each on one H100.", "r²SCAN single point, in the main cell, 6 runs: 5 to 8 s each on one H100.", "r²SCAN relaxation, in the large cell, 6 runs: 14 to 50 s each on one H100."]}